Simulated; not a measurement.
{"formula": "CdSe2", "space_group": "Pa-3", "property": "band gap under pressure", "method": {"name": "r²SCAN+rVV10, from cells of slightly less and more volume with the shape and atoms relaxed, at 0 K", "program": "dft", "known_error": "In our tests of r²SCAN on nine mostly stiff crystals without moments, the gap's dE/d ln V was on average 1.0 eV from the measured one and its dE/dP 7 meV per GPa, though a soft crystal's error per GPa can be many times that."}, "caution": "Some of these results are doubtful; see the notes after them.", "values": {"gap_slope_with_pressure_meV_per_GPa": 9.2, "gap_slope_with_log_volume_eV": -0.56, "least_direct_gap_slope_with_log_volume_eV": -1.37, "hydrostatic_bulk_modulus_GPa": 60.5}, "structure": {"cell": {"a": 6.639}, "sites": [["Cd", "4a", 0, 0, 0], ["Se", "8c", 0.397, 0.397, 0.397]], "relaxed_in": "r²SCAN+rVV10", "starting_structure": "a calculated one from the Materials Project"}, "ground_state": {"method": "r²SCAN+rVV10", "program": "dft", "energy_above_hull_meV_per_atom": 18, "band_gap_eV": 1.01, "magnetic_order": "none"}, "notes_on_the_results": {"notes": ["With 2% less and more volume (steps of 0.02 in ln V), and the shape and atoms relaxed, the pressure changes by +1.27 and −1.15 GPa, which is a bulk modulus of 60.5 GPa.", "The r²SCAN+rVV10 gap changes by +10 meV when squeezed and by −13 meV when stretched, so dE/d ln V is −0.56 eV and dE/dP is 9.2 meV per GPa.", "The least direct gap changes by +27 meV when squeezed and by −28 meV when stretched, so its dE/d ln V is −1.37 eV and its dE/dP is 22.6 meV per GPa.", "A slope of under 1 eV in the volume is within the method's error, so even its sign is unsure.", "The remaining notes are on the crystal's structure and ground state.", "At its size, the gap in r²SCAN+rVV10 is typically 20 to 40% too narrow, by our tests, and can be under half the real one."]}, "run_times": {"this_property": ["r²SCAN+rVV10 relaxation in a fixed cell, 3 runs (12 atoms, 128 k-points): from 8 s (1 step) to 10 s (3 steps) on 16 vCPUs (AMD EPYC), summing to 27 s.", "r²SCAN+rVV10 single point with band energies, 3 runs (12 atoms, 32 k-points): from 12 s (bands at 21 k-points) to 15 s (bands at 34 k-points) on 4 vCPUs (AMD EPYC), summing to 40 s.", "Together these used 9.9 vCPU-minutes."]}}